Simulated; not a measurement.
{"formula": "BaGa2As2", "space_group": "P2_1/c", "property": "point defect", "of": {"defect": "Se on As's site", "site": ["As", "4e", 0.2881, 0.1106, 0.9695]}, "method": {"name": "DD-RSH-CAM supercell at one k-point, with the atoms held where r²SCAN+rVV10 left them after a search in PBEsol, and corrected for its size", "program": "VASP 6.6.1, with our DFT code for the band gap and the permittivities, and pydefect 0.10.1 for the correction", "known_error": "Seventeen donors' levels were 0.19 eV from measured ones on average, but the six deeper than 0.1 eV were 0.4 off and the worst 1.7."}, "notes": ["Charges from +1 to −3 were calculated, in a supercell of 60 atoms whose images lie 9.9 Å apart. There, at one mean-value k-point, away from Γ, VASP relaxed 21 defect structures with PBEsol, and then, with r²SCAN+rVV10, the best at each charge that the defect held. A relaxation stops, often at its first step in the second functional, once it is predicted to gain under 4 meV more in the first or 8 meV in the second, and that gain is counted. One that runs out of steps may have up to 50 meV left. The size correction (after Kumagai and Oba) uses a static permittivity of 18 to 21 by axis. Of two sites it is on the one that is lowest at a charge of +1, by 0.05 eV in PBEsol. Its other charges were started only there, and on another site its levels may differ.", "Only the nearest neighbours are listed, so longer bonds may be left out.", "The remaining notes are on the crystal's structure and ground state.", "The gap in r²SCAN+rVV10 is typically 20 to 30% too narrow, by our tests."], "caution": "Some of these results are doubtful; see the notes after them.", "structure": {"cell": {"a": 7.475, "b": 9.888, "c": 7.627, "beta": 115.39}, "sites": [["Ba", "4e", 0.0867, 0.1009, 0.2808], ["Ga", "4e", 0.4378, 0.0137, 0.7593], ["Ga", "4e", 0.4446, 0.7101, 0.8691], ["As", "4e", 0.2351, 0.6805, 0.0488], ["As", "4e", 0.2881, 0.1106, 0.9695]], "relaxed_in": "r²SCAN+rVV10", "starting_structure": "a measured one from the Crystallography Open Database"}, "values": {"host_band_gap_eV": 1.71, "stable_charges": null, "transition_levels": [{"charges": "+1/-1", "above_valence_band_eV": null, "below_conduction_band_eV": null}]}, "ground_state": {"method": "r²SCAN+rVV10", "program": "our DFT code", "energy_above_hull_meV_per_atom": 0, "magnetic_order": "none"}, "notes_on_the_results": {"notes": ["VASP then ran DD-RSH-CAM on six of the defect's structures and on the perfect cell, with the atoms held. Those are the states that were stable in r²SCAN or might become so, and the hybrid hasn't tested any other charge. The valence-band top is the perfect cell's highest level, moved by r²SCAN's step from its k-point to the true top, and the gap of 1.7 eV is DD-RSH-CAM's by our DFT code. DD-RSH-CAM's share of exact exchange falls from 100% at short range to 9% at long range, which is the inverse of the crystal's electronic permittivity, and is half way between at 0.4 Å.", "As the Fermi level rises through the gap, the defect's charge seems to go from +1 to −1. (+1/−1) isn't settled: at a charge of 0, the study in r²SCAN, with self-interaction taken out, traps its electron, and the hybrid binds it less than that study does, and by under 0.6 eV if at all, on a structure from that study. Whatever that state's energy, the charges +1 and −1 cross 1.45 eV above the valence-band top and 0.26 eV below the conduction-band bottom, so the donor level is at least that deep. The charge of −1 may not be stable at all, since the state at a charge of 0 may lie lower.", "Counting from the valence-band top, the study from r²SCAN+rVV10's energies, in HSE06's gap of 1.7 eV, has (+1/−1) at 1.34 eV. That puts (+1/−1) 0.39 eV below HSE06's conduction-band bottom.", "At a charge of +1, it has 3 Ga at 2.59 to 2.69 Å, where As had 3 Ga at 2.51 to 2.56 Å. At a charge of −1, it has 1 Ga at 2.42 Å, where As had 3 Ga at 2.51 to 2.56 Å (of which 2 Ga are now 3.26 to 3.33 Å away), and lies 1.0 Å off the site.", "These further numbers aren't settled. A state at a charge of 0 isn't counted, since a carrier is bound less than in r²SCAN with its self-interaction taken out. If it is counted, then by DD-RSH-CAM's own states, at +1, 0, −1, −2 and −3, the metastable (+1/0) lies 0.20 eV below the conduction-band bottom.", "The remaining notes are on the crystal's structure and ground state.", "Learned potentials relaxed some other structures of this formula and put them higher, and DFT didn't calculate them, so one may still be lower."]}, "run_times": {"this_property": ["Our DFT code, r²SCAN DFPT permittivity and Born charges with their ground state (20 atoms, 45 k-points, 144-point k-mesh for the density and further k-points of its own for the field's response): 4.7 min on 16 vCPUs (AMD EPYC).", "Our DFT code, RPA@r²SCAN dielectric matrix at one q-point with its ground state (20 atoms, 2 k-points, 2,125 empty bands, 100 eV screening cutoff): 1.7 min on 16 vCPUs (AMD EPYC).", "Our DFT code, DD-RSH-CAM single point (20 atoms, 45 k-points): 4.6 min on 32 vCPUs (AMD EPYC).", "Our DFT code, DD-RSH-CAM's screened stand-in single point with band energies (20 atoms, 45 k-points, bands at 4 k-points): 8.0 min on 32 vCPUs (AMD EPYC).", "Our DFT code, r²SCAN single point, 2 runs (20 atoms): 14 s (3×3×3 k-mesh) and 37 s (90 k-points) on 4 vCPUs.", "Our DFT code, r²SCAN single point with band energies, 4 runs (20 atoms): from 20 s (3×3×3 k-mesh, bands at 26 k-points) to 63 s (3×3×3 k-mesh, bands at 44 k-points) on 4 vCPUs, summing to 2.4 min.", "Our DFT code, r²SCAN single point with band energies, 2 runs (20 atoms, 3×3×3 k-mesh): 9 s (bands at 17 k-points) and 13 s (bands at 44 k-points) on 16 vCPUs (AMD EPYC).", "Our DFT code, HSE06 single point with band energies (20 atoms, 3×3×3 k-mesh, bands at 4 k-points): 3.0 min on 32 vCPUs (AMD EPYC).", "Our DFT code, r²SCAN DFPT Γ-point phonons, permittivity and Born charges with their ground state (20 atoms, 45 k-points, 144-point k-mesh for the density and further k-points of its own for the field's response): 14 s on one H100 GPU.", "pydefect, finite-size charge corrections, 37 runs: 2 to 4 s each on 4 vCPUs (AMD EPYC), summing to 1.8 min.", "Its runs, timed or not, include those on the perfect crystal, and the semilocal search for the defect's structures."]}}